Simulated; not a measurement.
{"formula": "Cs5USe5", "space_group": "C2/m", "property": "magnetic ordering temperature, exchange couplings and magnons", "method": {"name": "r²SCAN+rVV10 fit to collinear orders' energies, with a classical Monte Carlo", "program": "The DFT code and UppASD 6.0.2", "known_error": "Our tests had too few crystals with such spins to give its error."}, "notes": ["The couplings are from the energies of collinear orders, with the relaxed crystal held. 10 runs were made, in cells of up to 22 atoms. The k-meshes have 12 to 24 points.", "The Curie–Weiss temperature is much rougher than an ordering temperature, and can have the wrong sign where couplings compete.", "With the same couplings, quantum spins S would have mean-field and Curie–Weiss temperatures (S + 1)/S times as large as these classical ones.", "The remaining notes are on the crystal's structure and ground state.", "A partly filled 5f shell has several states in r²SCAN, and a calculation can end in one that is up to 0.1 eV per atom above the lowest, with another gap and another ranking of the magnetic orders.", "The ground state's moments on uranium are the spins alone, without the orbital moments that spin–orbit coupling brings. The real moments on uranium, and their order, may be quite different, or they may vanish.", "r²SCAN puts the filled 5f levels of uranium too high and the empty ones too low, so the real gap may be much wider than r²SCAN's.", "With spin–orbit coupling a gap in r²SCAN+rVV10 is usually too narrow, so it needn't be nearer the real one than the gap without.", "r²SCAN+rVV10 can choose the wrong magnetic order, or give one to a crystal that really has none."], "caution": "Some of these results are doubtful; see the notes after them.", "structure": {"cell": {"a": 17.779, "b": 5.902, "c": 9.199, "beta": 116.74}, "sites": [["Cs", "2a", 0, 0, 0], ["Cs", "4i", 0.2913, 0, 0.2428], ["Cs", "4i", 0.3433, 0, 0.7364], ["U", "2c", 0, 0, 0.5], ["Se", "2d", 0, 0.5, 0.5], ["Se", "4i", 0.1332, 0, 0.4217], ["Se", "4i", 0.1239, 0, 0.8172]], "relaxed_in": "r²SCAN+rVV10", "starting_structure": "a calculated one from the Alexandria database"}, "values": {"neel_temperature_K": null}, "ground_state": {"method": "r²SCAN+rVV10", "program": "dft", "energy_above_hull_meV_per_atom": 65, "magnetic_order": "antiferromagnetic"}, "notes_on_the_results": {"notes": ["Because of the f moments of U, none of the figures below is given as a value.", "They are fitted to E = −Σ J e·e over pairs of unit vectors, so a positive J favours parallel spins. There are 3 couplings, out to 9.4 Å, which take in those of longer bonds. Of the couplings, 1 is too small to tell from none, and taken as none. The fit misses the energies by 0.25 meV per spin, where those energies span 8.3 meV per spin. So large a misfit could hide weak couplings that matter, so the results are rough. The spins are U 1.0 μB, as their shares of the net moment when all are parallel. Spin–orbit coupling is left out, and the functional describes the f moments of U badly, so what follows may be far from the truth.", "The chief couplings in meV, each with the first atom's number of such neighbours and how their spins lie: U–U −3.84 (2 at 5.90 Å, opposed), −0.13 (4 at 9.37 Å, half opposed).", "All of one atom's couplings add up to: U +7.68 meV. In such a sum each counts as positive where it favours this order. In the model, parallel spins lie 7.9 meV per spin above this order, with the structure held.", "In the model this order is stable against every small turn, so no spiral, canting or other order lies lower.", "In a classical Monte Carlo (UppASD) it orders at 0.84 K, against 30 K in mean field. Its couplings of over a twentieth of the strongest join the spins only into chains. The Monte Carlo's figure then rests on what little holds the order together, and on the shape of the sample that was simulated, so it isn't given as a value. Whether and where the real crystal orders would also depend on quantum fluctuations and on the anisotropy, which is left out. The Curie–Weiss temperature is −32 K for these classical spins.", "Magnons, by UppASD's linear spin-wave theory without anisotropy: their band is 16 meV wide, and long waves travel at 14 km/s in the fastest direction. The long waves' speed in the slowest direction couldn't be settled.", "The remaining notes are on the crystal's structure and ground state.", "The crystal's relaxation moved far from the starting structure.", "The ground state's band edges weren't searched for again with spin–orbit coupling, so its gap with that may be too wide."]}, "run_times": {"this_property": ["r²SCAN+rVV10 single point, 10 runs (22 atoms, spin-polarised): from 14 s (15 k-points) to 32 s (24 k-points) on 16 vCPUs, summing to 4.0 min.", "UppASD, classical Heisenberg Monte Carlo temperature scan with the model's ground state and spin waves (2 spins and 6 couplings per cell, supercells of some thousands of spins): 18 s on 16 vCPUs (AMD EPYC).", "Together these used 68 vCPU-minutes."]}}